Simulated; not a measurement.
{"formula": "CaCuAs", "space_group": "P6_3/mmc", "property": "surface energy and band edges", "of": {"face": "(1 0 -1 1)", "termination": "half a plane of Ca, with Cu at 0.27 Å beneath it as cut"}, "method": {"name": "r²SCAN on a slab, with HSE06 for the band edges that are marked so", "program": "dft", "known_error": "In our tests on ten faces, ionisation energies were on average 0.4 eV off in HSE06 and 0.8 in r²SCAN, and up to 1.1 and 1.7 too low (MgO), and seven faces' affinities 0.3 and 0.4 eV off on average, and up to 0.9 and 1.2; the surface energy is untested."}, "notes": ["The cut leaves half of one plane on each side, and a face that ends in a whole plane can have very different values.", "The slab is bare and stoichiometric. A learned potential (PET-OMat) chose its cut and starting positions, from which r²SCAN relaxed it, with its middle held. A reconstruction may have been missed."], "caution": "Some of these results are doubtful; see the notes after them.", "values": {"surface_energy_J_per_m2": 1.01, "ionisation_energy_eV": 2.31, "electron_affinity_eV": 2.19, "ionisation_energy_hse06_eV": 2.43, "electron_affinity_hse06_eV": 1.91, "gap_at_face_eV": 0.12, "tensile_surface_stress_averaged_over_directions_N_per_m": -0.2, "outer_atoms_move_out_from_slab_middle_A": {"Ca": -0.39}}, "structure": {"cell": {"a": 4.158, "c": 7.945}, "sites": [["Ca", "2a", 0, 0, 0], ["Cu", "2c", "1/3", "2/3", 0.25], ["As", "2d", "1/3", "2/3", 0.75]], "relaxed_in": "r²SCAN", "starting_structure": "a calculated one from the Materials Project", "slab": {"atoms": 84, "thickness_A": 23.0, "surface_cell": {"a": 8.32, "b": 8.97, "gamma": 76.6}}}, "ground_state": {"method": "r²SCAN", "program": "dft", "energy_above_hull_meV_per_atom": 0, "magnetic_order": "none"}, "notes_on_the_results": {"notes": ["Those differ slightly, which adds to the error of any difference between the runs, and can by itself fail a check.", "The cut breaks 13.8 Ca–As (3.12 Å) and 5.5 Cu–As (2.40 Å) bonds per nm², besides 19.3 Ca–Cu (3.12 Å) contacts, for the two new faces together.", "The remaining notes are on the crystal's structure and ground state.", "In r²SCAN, a gap as narrow as this crystal's is often half the real one, or less."]}, "run_times": {"this_property": ["The learned potential PET-OMat, first guess at the structure, which DFT may not use (6 atoms): 9 s on 4 vCPUs (AMD EPYC).", "The learned potential PET-OMat, screening and relaxations of candidate slabs, 3 runs (at most 128 atoms): from 29 s (1 face) to 5.0 min (13 faces) on 16 vCPUs (AMD EPYC), summing to 6.3 min.", "r²SCAN relaxation in a fixed cell, 7 runs (cell with vacuum): from 24 s (24 atoms, 45 k-points, 3 steps) to 1.7 min (84 atoms, 9 k-points, 4 steps) on 16 vCPUs (AMD EPYC), summing to 5.8 min.", "r²SCAN single point, 8 runs: from 21 s (30 atoms, 21 k-points, cell with vacuum) to 3.1 min (42 atoms, 91 k-points, cell with vacuum) on 16 vCPUs (AMD EPYC), summing to 8.7 min.", "r²SCAN single point, 5 runs: from 12 s (6 atoms, 273 k-points) to 89 s (6 atoms, 1,820 k-points) on 4 vCPUs (AMD EPYC), summing to 3.1 min.", "r²SCAN single point with band energies, 2 runs (cell with vacuum): 57 s (42 atoms, 21 k-points, bands at 21 k-points) and 4.5 min (84 atoms, 16 k-points, bands at 20 k-points) on 16 vCPUs (AMD EPYC).", "r²SCAN single point with band energies (6 atoms, 196 k-points, bands at 1 k-point): 7 s on 4 vCPUs (AMD EPYC).", "HSE06 single point with band energies (6 atoms, 196 k-points, bands at 2 k-points): 29 s on 16 vCPUs (AMD EPYC).", "HSE06 single point, 2 runs (cell with vacuum): 98 s (30 atoms, 8 k-points) and 1.9 min (60 atoms, 4 k-points) on 16 vCPUs (AMD EPYC).", "r²SCAN single point, 2 runs (104 k-points, cell with vacuum): 86 s (24 atoms) and 3.3 min (36 atoms) on 16 vCPUs (AMD EPYC).", "r²SCAN single point (24 atoms, 15 k-points, cell with vacuum): 40 s on 4 vCPUs (AMD EPYC).", "HSE06 single point (24 atoms, 15 k-points, cell with vacuum): 8.9 min on 16 vCPUs (AMD EPYC).", "Together these used 12 vCPU-hours.", "These runs were for 4 cuts of its faces together."]}}